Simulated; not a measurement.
{"formula": "Ti3Mo3B4", "space_group": "Amm2", "property": "electric field gradients and quadrupole couplings", "method": {"name": "r²SCAN", "program": "dft", "known_error": "In our tests on 74 crystals, 83 quadrupole couplings of various elements lay typically 10% from the measured ones, and within 25% four times in five, though small ones can be far off."}, "notes": ["The gradients are for atoms at rest. Vzz is the tensor's principal value of largest size. A coupling is the size of eQVzz/h, for the isotope's tabulated quadrupole moment Q (Stone, IAEA, INDC(NDS)-0833, 2021). A site's number counts its element's sites in the structure's order."], "caution": "Some of these results are doubtful; see the notes after them.", "values": {"sites": {"Ti1": {"Vzz_1e21_V_per_m2": -1.54, "asymmetry": 0.78, "isotope": "49Ti", "quadrupole_coupling_size_MHz": 9.18, "highest_NQR_line_MHz": 1.84}, "Ti2": {"Vzz_1e21_V_per_m2": -0.9, "asymmetry": 0.61, "isotope": "49Ti", "quadrupole_coupling_size_MHz": 5.35, "highest_NQR_line_MHz": 1.1}, "Mo1": {"Vzz_1e21_V_per_m2": -2.22, "asymmetry": 0.66, "isotope": "95Mo", "quadrupole_coupling_size_MHz": 1.18, "highest_NQR_line_MHz": 0.331}, "Mo2": {"Vzz_1e21_V_per_m2": -2.48, "asymmetry": 0.47, "isotope": "95Mo", "quadrupole_coupling_size_MHz": 1.32, "highest_NQR_line_MHz": 0.381}, "B1": {"Vzz_1e21_V_per_m2": 0.12, "asymmetry": 0.1, "Vzz_axis": "along a", "isotope": "11B", "quadrupole_coupling_size_MHz": 0.118, "highest_NQR_line_MHz": 0.059}, "B2": {"Vzz_1e21_V_per_m2": -0.09, "asymmetry": 0.9, "Vzz_axis": "along b", "isotope": "11B", "quadrupole_coupling_size_MHz": 0.083, "highest_NQR_line_MHz": 0.047}, "B3": {"Vzz_1e21_V_per_m2": -0.16, "asymmetry": 0.64, "Vzz_axis": "at 82° to its shortest bond (to B)", "isotope": "11B", "quadrupole_coupling_size_MHz": 0.157, "highest_NQR_line_MHz": 0.084}}}, "structure": {"cell": {"a": 3.154, "b": 8.426, "c": 8.498}, "sites": [["Ti", "2a", 0, 0, 0], ["Ti", "4e", 0.5, 0.2498, 0.076], ["Mo", "2a", 0, 0, 0.6462], ["Mo", "4d", 0, 0.1767, 0.3261], ["B", "2b", 0.5, 0, 0.2169], ["B", "2b", 0.5, 0, 0.4339], ["B", "4e", 0.5, 0.1083, 0.8248]], "relaxed_in": "r²SCAN", "starting_structure": "a calculated one from the Materials Project"}, "ground_state": {"method": "r²SCAN", "program": "dft", "energy_above_hull_meV_per_atom": 17, "magnetic_order": "none"}, "notes_on_the_results": {"notes": ["By Löwdin's projections, B1's p orbital along the axis of Vzz holds 0.89 electrons, and the two across it 0.91 each on average; B2's p orbital along the axis of Vzz holds 0.92 electrons, and the two across it 0.88 each on average; B3's p orbital along the axis of Vzz holds 0.94 electrons, and the two across it 0.89 each on average. These counts move charge from anions to cations, so they compare only between sites with like neighbours, and to about 0.03 electron. In our tests an imbalance of under 0.2 electron followed the gradient poorly.", "At Ti1, Ti2, Mo1 and Mo2, a coarser mesh of k-points may change the gradient by up to a quarter, or by 0.04 × 10²¹ V/m² where it is small.", "Where the asymmetry is near 1, Vzz's sign and axis say little."]}, "run_times": {"this_property": ["r²SCAN single point with electric field gradients, 2 runs (10 atoms): 18 s (1,620 k-points) and 33 s (3,528 k-points) on 16 vCPUs (AMD EPYC).", "r²SCAN single point (10 atoms, 800 k-points): 37 s on 4 vCPUs (AMD EPYC).", "Together these used 16 vCPU-minutes."]}}